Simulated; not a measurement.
{"material": "amorphous Si₅₇B₃₁Al₁₂ oxynitride with 57% N", "nominal_atomic_percent": {"Al": 5.02, "B": 12.98, "N": 33.14, "O": 25.0, "Si": 23.86}, "how_its_cells_were_made": "The learned potential PET-MAD-S 1.6 cooled 6 melts of about 100 atoms (starting temperature 3800 to 4300 K) at 110 to 120 K/ps, with its pressure corrected to DFT's, to 45% of their starting temperature, and then to 300 K in a few ps. VASP, in r²SCAN+rVV10 without spin, then relaxed each glass's atoms and volume at 0 K. Springs kept the hot anions from pairing. So fast a quench leaves more disorder than a real glass has, and the composition may really crystallise or unmix.", "cell": "Number 6 of 6. One cell's values scatter about the glass's.", "atoms_in_the_cell": {"Al": 5, "B": 13, "N": 34, "O": 24, "Si": 24}, "structure": {"method": "A learned potential's quench, last relaxed in r²SCAN+rVV10 by our DFT code.", "cubic_cell_side_angstrom": 10.45, "positions_angstrom": {"Al": [[3.89, 0.58, 8.69], [6.5, 8.96, 2.65], [8.83, 0.07, 7.55], [6.62, 1.48, 1.58], [2.09, 0.44, 0.44]], "B": [[2.4, 8.06, 6.15], [2.77, 2.0, 3.61], [0.52, 6.6, 3.51], [0.31, 4.14, 9.62], [5.71, 2.77, 10.01], [1.35, 8.4, 2.13], [7.57, 2.14, 6.34], [3.45, 8.41, 0.83], [4.56, 0.32, 3.23], [1.87, 2.77, 5.87], [8.49, 0.03, 0.06], [5.24, 9.0, 4.83], [9.87, 8.79, 9.51]], "N": [[3.46, 4.68, 1.08], [7.55, 1.54, 7.71], [7.62, 1.86, 3.08], [2.18, 3.05, 2.86], [4.09, 5.86, 3.04], [9.66, 7.71, 10.4], [7.54, 9.67, 4.07], [4.39, 0.97, 6.95], [8.49, 3.68, 1.34], [0.06, 0.67, 7.27], [10.07, 3.38, 3.15], [1.39, 5.62, 3.0], [2.43, 7.67, 1.57], [5.33, 8.08, 3.69], [0.46, 8.5, 8.44], [8.06, 5.93, 10.24], [6.0, 8.62, 6.08], [3.63, 7.39, 5.72], [5.49, 5.74, 5.49], [9.05, 9.92, 9.34], [6.4, 2.99, 6.14], [8.91, 9.04, 6.42], [5.01, 2.06, 9.04], [0.85, 3.9, 0.5], [2.32, 9.52, 6.42], [7.72, 1.21, 0.05], [1.92, 0.59, 8.98], [0.43, 5.49, 8.98], [6.91, 3.56, 9.55], [7.72, 4.58, 4.13], [1.17, 7.21, 6.52], [2.54, 1.74, 5.05], [4.46, 10.19, 4.53], [9.94, 2.93, 9.03]], "O": [[3.63, 1.22, 2.85], [8.45, 1.52, 5.51], [0.1, 1.49, 1.23], [1.07, 9.75, 1.71], [6.21, 5.12, 1.42], [5.61, 0.09, 2.29], [4.2, 9.29, 8.65], [3.37, 9.74, 0.65], [8.61, 6.59, 2.39], [7.05, 8.23, 1.17], [1.76, 2.74, 7.26], [8.87, 9.98, 1.35], [10.05, 6.13, 4.42], [5.3, 6.91, 8.16], [1.34, 3.89, 5.28], [5.5, 2.69, 0.95], [2.84, 6.95, 8.78], [7.83, 7.11, 4.94], [0.54, 7.94, 3.12], [2.79, 2.0, 0.46], [9.91, 0.41, 3.65], [4.43, 7.64, 0.23], [5.31, 3.7, 3.56], [9.05, 6.76, 7.72]], "Si": [[8.27, 7.24, 0.93], [2.41, 3.37, 1.15], [1.25, 9.98, 7.72], [1.07, 4.05, 3.69], [10.13, 0.17, 2.09], [5.22, 7.12, 6.56], [2.77, 6.01, 2.04], [8.49, 6.09, 3.94], [8.35, 3.4, 3.07], [9.99, 7.86, 6.94], [4.55, 6.74, 4.34], [7.59, 8.64, 5.41], [1.37, 6.77, 8.23], [5.61, 2.01, 7.43], [8.09, 2.34, 9.24], [4.26, 7.77, 9.07], [6.16, 4.27, 4.9], [3.42, 0.38, 5.74], [0.72, 1.89, 8.2], [4.88, 4.58, 2.2], [8.32, 0.71, 4.08], [10.11, 3.11, 1.44], [7.36, 4.55, 0.41], [9.37, 6.35, 9.29]]}}, "density": {"method": "The volume that VASP's r²SCAN+rVV10 gave after the learned potential's quench.", "known_error": "It was 4% from the measured density (root mean square) in 45 oxide glasses and dense films.", "g_per_cm3": 2.63}, "thermal_conductivity": {"method": "Calculated by the harmonic theory of Allen and Feldman, in r²SCAN+rVV10 without spin, by our plane-wave PAW DFT code. That relaxed the cell's atoms again at its volume, to 0.003 eV/Å, and found its force constants by perturbation theory, at 500 eV and Γ. They were interpolated to 4×4×4 wavevectors, with the long-ranged forces of the Born charges. A mode's diffusivity sums its couplings to the others by the heat flux, and we gave that sum's delta function a Gaussian's standard deviation of 1.9 meV, which is four spacings of the lower half of the modes. The modes have Bose–Einstein statistics, and the structure is frozen at every temperature. Anharmonicity, the long free paths of sound waves, any electrons' heat and a film's interfaces are left out.", "known_error": "It usually reads low, and it failed its check on films. For about 55 bulk oxide glasses at room temperature, it gave a median 0.8 of the measured value, and 0.65 to 1.1 for eight in ten. About a quarter of those were measured as diffusivities, which we multiplied by our own heat capacities. For 19 oxide and nitride films the median was 0.8 too, but that range was 0.5 to 1.6, and it predicted the changes between one laboratory's films no better than assuming none. In–Zn and In–Ga–Zn oxides read 0.45 to 0.75, and no oxide of Hf or Zr could be checked. Other temperatures are nearly unchecked, and the cold values can be much lower still, as Si₃N₄'s was at 100 K.", "at_300_k_w_per_m_k": 1.06, "along_x_y_and_z_at_300_k_w_per_m_k": [1.01, 1.17, 0.992], "by_temperature_w_per_m_k": {"100 K": 0.412, "150 K": 0.643, "200 K": 0.821, "250 K": 0.955, "300 K": 1.06, "400 K": 1.2, "500 K": 1.29, "600 K": 1.34}}, "dielectric_response": {"method": "Perturbation theory in r²SCAN+rVV10 by our DFT code, on a shifted 2×2×2 mesh, with the ions' part from the harmonic modes at Γ. One soft mode can dominate that part in a cell.", "known_error": "These weren't themselves checked against measurements. In 356 oxide cells both constants were a median 2% above those of a method in VASP, whose static constant erred by about 25% against measured oxides. That one was 1.6 to 1.8 times too high for five of nine films with much La or Zr, and only 0.4 to 0.6 of the four highest measured constants, those of Nb₂O₅, SrTa₂O₆, LaLuO₃ and a bismuth borate.", "electronic_dielectric_constant": 3.25, "static_dielectric_constant": 6.6, "mean_born_charges_e": {"Al": 2.79, "B": 2.14, "N": -2.2, "O": -1.81, "Si": 3.19}}, "run_times": ["r²SCAN+rVV10 relaxation, perturbation theory with a field and Allen–Feldman sums in our DFT code (100 atoms): 311 s on 16 vCPUs (AMD EPYC)."]}